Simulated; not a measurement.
{"formula": "La2Pt3Ga4Al", "space_group": "P-4m2", "property": "electric field gradients and quadrupole couplings", "method": {"name": "r²SCAN", "program": "dft", "known_error": "These runs use's own PAW data, which differ from the ground state's."}, "notes": ["The gradients are for atoms at rest. Vzz is the tensor's principal value of largest size. A coupling is the size of eQVzz/h, for the isotope's tabulated quadrupole moment Q (Stone, IAEA, INDC(NDS)-0833, 2021). A site's number counts its element's sites in the structure's order.", "Spin–orbit coupling is left out, which can move the gradients at and beside Pt. In our tests it moved some heavy elements' by next to nothing, and Bi's in Bi₂Se₃ by over half."], "caution": "Some of these results are doubtful; see the notes after them.", "values": {"sites": {"La": {"Vzz_1e21_V_per_m2": 7.52, "asymmetry": 0.22, "isotope": "139La", "quadrupole_coupling_size_MHz": 37.5, "highest_NQR_line_MHz": 7.99}, "Pt1": {"Vzz_1e21_V_per_m2": -5.15, "asymmetry": 0.0, "Vzz_axis": "along c"}, "Pt2": {"Vzz_1e21_V_per_m2": 3.84, "asymmetry": 0.32, "Vzz_axis": "at right angles to c"}, "Ga1": {"Vzz_1e21_V_per_m2": -2.4, "asymmetry": 0.0, "isotope": "69Ga", "quadrupole_coupling_size_MHz": 9.91, "highest_NQR_line_MHz": 4.95}, "Ga2": {"Vzz_1e21_V_per_m2": -1.61, "asymmetry": 0.0, "isotope": "69Ga", "quadrupole_coupling_size_MHz": 6.66, "highest_NQR_line_MHz": 3.33}, "Ga3": {"Vzz_1e21_V_per_m2": -1.24, "asymmetry": 0.57, "isotope": "69Ga", "quadrupole_coupling_size_MHz": 5.14, "highest_NQR_line_MHz": 2.7}, "Al": {"Vzz_1e21_V_per_m2": -1.85, "asymmetry": 0.0, "isotope": "27Al", "quadrupole_coupling_size_MHz": 6.56, "highest_NQR_line_MHz": 1.97}}}, "structure": {"cell": {"a": 4.287, "c": 10.708}, "sites": [["La", "2g", 0, 0.5, 0.2557], ["Pt", "1a", 0, 0, 0], ["Pt", "2g", 0, 0.5, 0.6284], ["Ga", "1c", 0.5, 0.5, 0.5], ["Ga", "1d", 0, 0, 0.5], ["Ga", "2g", 0, 0.5, 0.8627], ["Al", "1b", 0.5, 0.5, 0]], "relaxed_in": "r²SCAN", "starting_structure": "a calculated one from the Alexandria database"}, "ground_state": {"method": "r²SCAN", "program": "dft", "energy_above_hull_meV_per_atom": 51, "magnetic_order": "none"}, "notes_on_the_results": {"notes": ["By Löwdin's projections in the DFT code, Pt1's d orbitals hold 9.01 electrons, and dxy + dx²−y² − (dxz + dyz)/2 − dz² is +0.02, with z along the axis of Vzz; Pt2's d orbitals hold 8.98 electrons, and dxy + dx²−y² − (dxz + dyz)/2 − dz² is +0.01, with z along the axis of Vzz. These counts move charge from anions to cations, so they compare only between sites with like neighbours, and to about 0.03 electron. A positive imbalance makes Vzz more positive, but uneven p orbitals, which aren't counted, often outweigh it.", "The gradient at Pt1 and Pt2 is what is left of large parts that cancel.", "At La, Ga1, Ga2, Ga3 and Al, a coarser mesh of k-points may change the gradient by up to a quarter, or by 0.04 × 10²¹ V/m² where it is small.", "We haven't compared a gradient at Pt1 and Pt2 with measurement, so the known error doesn't cover it."]}, "run_times": {"this_property": ["r²SCAN single point with electric field gradients (10 atoms, 1,960 k-points): 3.5 min on 4 vCPUs (Intel Xeon).", "r²SCAN single point with electric field gradients on a coarser k-mesh as a check (10 atoms, 968 k-points): 52 s on 4 vCPUs (Intel Xeon).", "r²SCAN single point (10 atoms, 432 k-points): 36 s on 4 vCPUs (AMD EPYC).", "Together these used 20 vCPU-minutes."]}}